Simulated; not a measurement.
{"formula": "LaAlWO6", "space_group": "P312", "property": "Raman spectrum", "method": {"name": "harmonic modes at Γ, from force constants, Born charges and Raman tensors by perturbation theory in r²SCAN, with Placzek's formula for a powder's areas at 532 nm and 300 K, off resonance", "program": "The DFT code, with our own scripts for the modes, their symmetries and their areas", "known_error": "In our tests on 40 insulators, half of 110 measured Raman lines were met within 1.4%, and nine in ten within 7%; the line of largest area was the one that is measured strongest in 8 of 10 crystals (whose spectra we took from memory), and no efficiency was set against a measured one."}, "notes": ["Strongest means of largest area. Widths aren't calculated, and a narrow line may stand taller.", "Only a few kinds of bond are examined in naming a mode's motion, so it may also stretch others.", "Polar modes are given at their transverse frequencies, with only the Raman area that is scattered within about 15 cm⁻¹ of those. Their longitudinal and oblique waves scatter at other frequencies, and are left out of the lines, the total and the shares.", "Stability away from Γ wasn't calculated.", "The values leave out spin–orbit coupling.", "The remaining notes are on the crystal's structure and ground state.", "In a wide-gap oxide of Ti, V, Nb, Ta, Mo or W, the gap in r²SCAN is typically 0 to 15% below the measured edge of absorption, by our tests."], "values": {"lines_allowed_by_symmetry": 11, "strongest_line_cm-1": 823, "strongest_line_percent_of_area": 40, "strongest_line_efficiency_1e-9_per_cm_per_sr": 260, "total_efficiency_1e-9_per_cm_per_sr": 660, "lines": [{"frequency_cm-1": 109, "symmetry": "E", "area_percent_of_strongest": 10, "kinetic_energy_and_motion": "La 67%, O 16%, W 15%"}, {"frequency_cm-1": 223, "symmetry": "E", "area_percent_of_strongest": 31, "kinetic_energy_and_motion": "O 96%"}, {"frequency_cm-1": 273, "symmetry": "E", "area_percent_of_strongest": 14, "kinetic_energy_and_motion": "O 77%, W 22%"}, {"frequency_cm-1": 329, "symmetry": "A1", "area_percent_of_strongest": 8, "kinetic_energy_and_motion": "O 100%"}, {"frequency_cm-1": 371, "symmetry": "E", "area_percent_of_strongest": 6, "kinetic_energy_and_motion": "O 75%"}, {"frequency_cm-1": 449, "symmetry": "E", "area_percent_of_strongest": 25, "kinetic_energy_and_motion": "Al 67%, O 33%; stretches Al–O"}, {"frequency_cm-1": 494, "symmetry": "E", "area_percent_of_strongest": 2, "kinetic_energy_and_motion": "O 90%; stretches Al–O and W–O"}, {"frequency_cm-1": 593, "symmetry": "E", "area_percent_of_strongest": 6, "kinetic_energy_and_motion": "O 99%; stretches W–O"}, {"frequency_cm-1": 634, "symmetry": "A1", "area_percent_of_strongest": 3, "kinetic_energy_and_motion": "O 100%; stretches Al–O"}, {"frequency_cm-1": 650, "symmetry": "E", "area_percent_of_strongest": 47, "kinetic_energy_and_motion": "O 93%; stretches W–O"}, {"frequency_cm-1": 823, "symmetry": "A1", "area_percent_of_strongest": 100, "kinetic_energy_and_motion": "O 100%; stretches W–O"}], "optical_modes_by_where_symmetry_allows_them": {"Raman": "3A1", "infrared": "5A2", "Raman and infrared": "8E"}, "mean_electronic_permittivity": 4.14}, "structure": {"cell": {"a": 5.065, "c": 5.185}, "sites": [["La", "1a", 0, 0, 0], ["Al", "1d", "1/3", "2/3", 0.5], ["W", "1f", "2/3", "1/3", 0.5], ["O", "6l", 0.002, 0.3804, 0.7057]], "relaxed_in": "r²SCAN", "starting_structure": "a calculated one from the Alexandria database"}, "ground_state": {"method": "r²SCAN", "program": "dft", "energy_above_hull_meV_per_atom": 41, "magnetic_order": "none"}, "notes_on_the_results": {"notes": ["In the vibration at 823 cm⁻¹, with the largest move of an atom taken as 0.1 Å, the first-order changes of length include +0.10 Å for W–O (1.92 Å long) and −0.07 Å for La–O (2.45 Å long)."]}, "run_times": {"this_property": ["r²SCAN DFPT Γ-point phonons, permittivity and Born charges with their ground state (9 atoms, 96 k-points, further k-points of its own for the field's response): 13 s on 16 vCPUs (AMD EPYC).", "r²SCAN DFPT Raman tensors and χ⁽²⁾ with their ground state (9 atoms, 3×3×3 k-mesh, 4×4×4 k-mesh for the density and further k-points of its own for the field's response): 52 s on 16 vCPUs (Intel Xeon).", "Together these used 17 vCPU-minutes."]}}